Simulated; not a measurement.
{"formula": "Sc2CuZn3", "space_group": "Pmm2", "property": "Bader charges", "method": {"name": "r²SCAN, with Bader's analysis of the density", "program": "our DFT code", "known_error": "In our tests on over 100 crystals, our DFT code's and VASP's mean charges of an element differed by 0.01 e in the median, and by about 0.3 e at most, in perchlorates, where our DFT code's match a calculation with all the electrons."}, "notes": ["Sites are numbered by element in the order of the structure's list, and are given only where an element's atoms differ by 0.05 e or more.", "A Bader charge is not an oxidation state: in a salt it's usually smaller, and in an alloy it also counts how the atoms share the space.", "Our own script averages the atoms' charges, and gives any maximum of the density on a bond between two like atoms of a non-metal or metalloid to those atoms.", "Electrons between the atoms, as in an electride, count as an atom's unless the density has a maximum there."], "structure": {"cell": {"a": 3.141, "b": 4.282, "c": 7.427}, "sites": [["Sc", "1a", 0, 0, 0], ["Sc", "1b", 0, 0.5, 0.4777], ["Cu", "1c", 0.5, 0, 0.3216], ["Zn", "1c", 0.5, 0, 0.653], ["Zn", "1d", 0.5, 0.5, 0.1557], ["Zn", "1d", 0.5, 0.5, 0.8205]], "relaxed_in": "r²SCAN", "starting_structure": "a calculated one from the Alexandria database"}, "values": {"mean_charges_e": {"Sc": 1.54, "Cu": -0.9, "Zn": -0.73}, "charges_of_unlike_sites_e": {"Zn1": -0.69, "Zn2": -0.76, "Zn3": -0.74}, "mean_basin_volumes_Å3": {"Sc": 11.6, "Cu": 18.7, "Zn": 19.3}}, "ground_state": {"method": "r²SCAN", "program": "our DFT code", "energy_above_hull_meV_per_atom": 14, "magnetic_order": "none"}, "run_times": {"this_property": ["Our DFT code, r²SCAN single point with Bader charges (6 atoms, 880 k-points): 37 s on 4 vCPUs (AMD EPYC)."]}}